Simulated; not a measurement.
{"material": "amorphous Zr₀.₉Mg₀.₁O₁.₉ on 4H-SiC", "family": "amorphous insulators on GaN and silicon carbide", "design": {"channel": "4H-SiC", "host": "Zr", "guest": "Mg", "share": 0.1, "nitrogen": 0}, "what": "one cell of amorphous Zr₀.₉Mg₀.₁O₁.₉", "formula": "Mg4Zr32O68", "method": "Quenched from the melt with the learned potential PET-MAD, which also gave the vibrations, and relaxed with its cell in r²SCAN (our DFT code). The gap with vibrations is from one snapshot, so its difference from the gap at rest is noisy. A gap is at Γ. It passes over one filled level for every 20 anions, and up to as many empty ones that are spread over fewer than ten atoms. The optical permittivity is from r²SCAN in VASP.", "check_against_measurements": {"summary": "Barriers for holes were compared with 18 photoemission values from three groups, mostly of simple oxides on GaN. A change of insulator within one group's values was 0.63 eV off, against 1.03 eV for predicting no change, but among the metal oxides alone it was hardly better than predicting no change. Barriers for electrons failed the same check (1.6 eV off, no better than no change), and oxynitrides, the interface's own dipole and the other properties are unchecked.", "properties": {"barrier for holes": {"bar": "missed, with an error in a change of 0.63 eV, where 0.5 was allowed and predicting no change gives 1.03", "least_change_taken_as_resolved": "0.65 eV"}}, "failed": {"barrier for electrons": "an error in a change of 1.63 eV, against a bar of 0.50 and 1.60 for predicting no change"}}, "known_limit": "Against 12 measured cases on GaN and SiC, ten of this method's conduction edges were within about 0.8 eV, as often high as low. MgO's was about 3 eV too low, and that of an oxide of Al and Ti 1.5 eV too high. So a change in the barrier for electrons between insulators was no better than predicting none.", "caveats": ["By our own rule, a cell is partly crystallised if its cations' strongest Bragg peak is over half a perfect crystal's. Glassy ones have 0.15 to 0.4 of it, and some lie between.", "The hybrid's gaps of these glasses can miss those of real films by about 2 eV either way. Silica's is 9.9 eV against a measured 8.9 (Afanas'ev and Stesmans, 2000), and MgO's barriers on GaN are 2.3 eV for holes and 0.1 for electrons, against a measured 1.2 and 2.8 (Supardan and colleagues, 2019)."], "quench_ps": 14.1, "partly_crystallised": true, "density_g_cm3": 5.262, "optical_permittivity_zz": 4.583, "gap_ev": {"r2scan": 4.166, "hse06": 5.24, "dielectric_dependent_pbe0": 5.708, "dielectric_dependent_pbe0_with_vibrations": 5.567}, "cations": {"Mg": {"anions_around": 5.5, "median_bond_angstrom": 2.058}, "Zr": {"anions_around": 6.656, "median_bond_angstrom": 2.15}}, "largest_force_left_ev_angstrom": 0.028, "structure_from_learned_potential": {"lattice_angstrom": [[10.905, 0.0, 0.0], [0.0, 10.905, 0.0], [0.0, 0.0, 10.905]], "sites_fractional": [["Zr", 0.3683, 0.4007, 0.3497], ["O", 0.653, 0.8558, 0.4814], ["O", 0.0881, 0.9017, 0.3191], ["Zr", 0.7786, 0.236, 0.7867], ["O", 0.4966, 0.5134, 0.9987], ["O", 0.8888, 0.0891, 0.7309], ["O", 0.7203, 0.3486, 0.6315], ["Zr", 0.9626, 0.9869, 0.222], ["O", 0.5094, 0.4944, 0.2555], ["O", 0.2962, 0.9824, 0.1163], ["O", 0.1324, 0.6913, 0.4223], ["O", 0.8752, 0.7873, 0.5376], ["O", 0.959, 0.6109, 0.0882], ["O", 0.3628, 0.9868, 0.8685], ["Zr", 0.3641, 0.0809, 0.498], ["Mg", 0.1955, 0.0205, 0.9705], ["Zr", 0.2344, 0.6224, 0.5749], ["O", 0.3597, 0.7411, 0.4752], ["Zr", 0.8055, 0.9634, 0.5992], ["Zr", 0.9623, 0.2969, 0.2993], ["O", 0.3216, 0.3053, 0.1866], ["Zr", 0.0705, 0.5765, 0.2722], ["Zr", 0.2382, 0.9007, 0.7327], ["O", 0.549, 0.3183, 0.3872], ["O", 0.0503, 0.5321, 0.6192], ["O", 0.051, 0.3739, 0.9398], ["O", 0.7828, 0.0787, 0.2013], ["Zr", 0.7512, 0.6917, 0.4353], ["O", 0.2073, 0.032, 0.5967], ["O", 0.8439, 0.835, 0.9973], ["O", 0.7704, 0.0734, 0.4403], ["O", 0.6003, 0.1942, 0.872], ["Zr", 0.2491, 0.1332, 0.2261], ["Zr", 0.6633, 0.9662, 0.3216], ["O", 0.9453, 0.3169, 0.7161], ["Zr", 0.9442, 0.6759, 0.6948], ["O", 0.8239, 0.1157, 0.9454], ["O", 0.2577, 0.5159, 0.7448], ["Zr", 0.0525, 0.1432, 0.6408], ["Mg", 0.0891, 0.4333, 0.7737], ["O", 0.8197, 0.565, 0.5765], ["Mg", 0.0424, 0.8438, 0.484], ["Zr", 0.5264, 0.0464, 0.769], ["Zr", 0.7999, 0.7114, 0.1504], ["Zr", 0.2624, 0.8029, 0.3115], ["O", 0.4142, 0.7784, 0.2034], ["Zr", 0.9004, 0.4359, 0.0255], ["O", 0.6757, 0.1126, 0.6587], ["O", 0.8678, 0.8544, 0.7664], ["Zr", 0.9398, 0.9776, 0.8927], ["Zr", 0.441, 0.9004, 0.0445], ["Zr", 0.5033, 0.7756, 0.6086], ["Zr", 0.2188, 0.3545, 0.0301], ["O", 0.9811, 0.2354, 0.4907], ["O", 0.7858, 0.3356, 0.388], ["O", 0.3112, 0.9838, 0.3499], ["O", 0.295, 0.2238, 0.4013], ["O", 0.633, 0.8897, 0.7167], ["O", 0.5619, 0.9938, 0.1653], ["O", 0.0307, 0.9793, 0.0573], ["O", 0.1856, 0.1784, 0.0513], ["O", 0.781, 0.6335, 0.7985], ["O", 0.0634, 0.145, 0.2649], ["O", 0.1801, 0.2795, 0.6879], ["O", 0.9764, 0.9954, 0.5467], ["O", 0.1619, 0.833, 0.8988], ["O", 0.8396, 0.3195, 0.1553], ["Zr", 0.6708, 0.1094, 0.054], ["O", 0.0615, 0.4071, 0.1731], ["O", 0.5969, 0.9649, 0.9346], ["O", 0.6, 0.6228, 0.5441], ["O", 0.6489, 0.7144, 0.2748], ["O", 0.5936, 0.2698, 0.1069], ["O", 0.445, 0.1923, 0.6425], ["O", 0.3399, 0.7289, 0.7087], ["O", 0.3379, 0.4587, 0.5327], ["O", 0.5086, 0.4447, 0.7618], ["O", 0.5398, 0.0763, 0.4226], ["O", 0.3454, 0.3315, 0.8935], ["O", 0.7251, 0.5298, 0.1325], ["O", 0.1546, 0.721, 0.1726], ["O", 0.1121, 0.7767, 0.6477], ["Zr", 0.6641, 0.3814, 0.2357], ["Zr", 0.3943, 0.5879, 0.8612], ["O", 0.8824, 0.6319, 0.3146], ["O", 0.1028, 0.035, 0.8098], ["O", 0.6394, 0.7408, 0.0381], ["O", 0.7718, 0.3867, 0.8965], ["Zr", 0.5185, 0.6355, 0.1371], ["O", 0.406, 0.7363, 0.974], ["Zr", 0.9162, 0.4022, 0.5527], ["Zr", 0.6567, 0.216, 0.4942], ["Zr", 0.3465, 0.3462, 0.6954], ["Mg", 0.5302, 0.3481, 0.9408], ["O", 0.2537, 0.5297, 0.2981], ["O", 0.0196, 0.6084, 0.8483], ["O", 0.0163, 0.4436, 0.3978], ["O", 0.5557, 0.6783, 0.775], ["Zr", 0.6618, 0.53, 0.696], ["O", 0.827, 0.8615, 0.2738], ["O", 0.4192, 0.9464, 0.6347], ["Zr", 0.7022, 0.7912, 0.867], ["Zr", 0.1184, 0.6836, 0.99], ["O", 0.2414, 0.5507, 0.9867]]}, "structure_after_r2scan": {"lattice_angstrom": [[10.804, -0.065, 0.062], [-0.065, 11.028, 0.135], [0.062, 0.135, 10.873]], "sites_fractional": [["Zr", 0.3654, 0.398, 0.3487], ["O", 0.6443, 0.8542, 0.4734], ["O", 0.0852, 0.9015, 0.315], ["Zr", 0.7811, 0.2359, 0.7878], ["O", 0.4985, 0.5144, 0.9964], ["O", 0.8906, 0.0885, 0.7302], ["O", 0.7209, 0.351, 0.6324], ["Zr", 0.9557, 0.9861, 0.2232], ["O", 0.5064, 0.4839, 0.2459], ["O", 0.2933, 0.9745, 0.1221], ["O", 0.1351, 0.6927, 0.4196], ["O", 0.872, 0.7917, 0.5395], ["O", 0.9636, 0.6097, 0.0881], ["O", 0.3621, 0.9837, 0.8718], ["Zr", 0.3635, 0.0841, 0.5], ["Mg", 0.1967, 0.02, 0.9727], ["Zr", 0.2375, 0.6233, 0.5738], ["O", 0.3612, 0.745, 0.4759], ["Zr", 0.8081, 0.9672, 0.6002], ["Zr", 0.9626, 0.2959, 0.3012], ["O", 0.3169, 0.3038, 0.1885], ["Zr", 0.0739, 0.5771, 0.271], ["Zr", 0.2371, 0.8997, 0.734], ["O", 0.5471, 0.3196, 0.39], ["O", 0.0515, 0.5338, 0.6179], ["O", 0.0507, 0.3703, 0.9392], ["O", 0.7805, 0.079, 0.2009], ["Zr", 0.7507, 0.6953, 0.4319], ["O", 0.2084, 0.0331, 0.6012], ["O", 0.8462, 0.8304, 0.999], ["O", 0.7707, 0.0773, 0.4416], ["O", 0.597, 0.1934, 0.8739], ["Zr", 0.246, 0.1303, 0.2277], ["Zr", 0.6593, 0.9767, 0.3236], ["O", 0.9468, 0.3174, 0.716], ["Zr", 0.9456, 0.6764, 0.6946], ["O", 0.8235, 0.1135, 0.9443], ["O", 0.2603, 0.5152, 0.7428], ["Zr", 0.055, 0.1448, 0.6402], ["Mg", 0.09, 0.4328, 0.7725], ["O", 0.8213, 0.5673, 0.5755], ["Mg", 0.0421, 0.8447, 0.4828], ["Zr", 0.5275, 0.0454, 0.7697], ["Zr", 0.8008, 0.7057, 0.1499], ["Zr", 0.2629, 0.8081, 0.308], ["O", 0.4187, 0.778, 0.2062], ["Zr", 0.8999, 0.4356, 0.0265], ["O", 0.6784, 0.1139, 0.6615], ["O", 0.8704, 0.8546, 0.7679], ["Zr", 0.9422, 0.9761, 0.8927], ["Zr", 0.4397, 0.8966, 0.0451], ["Zr", 0.5046, 0.7789, 0.6073], ["Zr", 0.2161, 0.3536, 0.031], ["O", 0.9797, 0.2387, 0.4928], ["O", 0.7851, 0.3371, 0.3882], ["O", 0.3106, 0.9854, 0.3549], ["O", 0.2888, 0.2222, 0.4032], ["O", 0.6362, 0.8908, 0.7143], ["O", 0.5574, 0.9962, 0.1648], ["O", 0.0271, 0.984, 0.0596], ["O", 0.1916, 0.1748, 0.0517], ["O", 0.7824, 0.6342, 0.8004], ["O", 0.0585, 0.1431, 0.2657], ["O", 0.1828, 0.2795, 0.6857], ["O", 0.9807, 0.9974, 0.5447], ["O", 0.1509, 0.8375, 0.8984], ["O", 0.8401, 0.3154, 0.1561], ["Zr", 0.6678, 0.1104, 0.0517], ["O", 0.0623, 0.407, 0.1728], ["O", 0.5981, 0.9624, 0.9335], ["O", 0.5997, 0.6263, 0.5469], ["O", 0.6492, 0.6852, 0.2745], ["O", 0.595, 0.2691, 0.1075], ["O", 0.449, 0.1957, 0.6398], ["O", 0.3384, 0.7297, 0.7104], ["O", 0.3372, 0.4602, 0.5302], ["O", 0.5098, 0.4461, 0.7617], ["O", 0.5398, 0.0823, 0.4235], ["O", 0.3446, 0.3333, 0.8935], ["O", 0.7346, 0.5242, 0.1244], ["O", 0.1585, 0.7231, 0.1697], ["O", 0.1122, 0.7786, 0.6455], ["Zr", 0.6649, 0.3803, 0.234], ["Zr", 0.3942, 0.5876, 0.8611], ["O", 0.8886, 0.6374, 0.315], ["O", 0.1051, 0.0389, 0.811], ["O", 0.6369, 0.7396, 0.0396], ["O", 0.7731, 0.3834, 0.8969], ["Zr", 0.513, 0.6327, 0.1373], ["O", 0.3978, 0.7343, 0.9762], ["Zr", 0.9167, 0.4055, 0.5526], ["Zr", 0.6562, 0.22, 0.4982], ["Zr", 0.3498, 0.3483, 0.6946], ["Mg", 0.5308, 0.3488, 0.9414], ["O", 0.2571, 0.5304, 0.2944], ["O", 0.0229, 0.6072, 0.8473], ["O", 0.0171, 0.4432, 0.3965], ["O", 0.557, 0.6797, 0.776], ["Zr", 0.6636, 0.5329, 0.697], ["O", 0.8141, 0.8581, 0.2761], ["O", 0.4206, 0.9484, 0.6368], ["Zr", 0.7028, 0.7898, 0.8664], ["Zr", 0.1207, 0.6827, 0.9893], ["O", 0.2399, 0.5473, 0.9866]]}, "run_times": ["r²SCAN and HSE06 on the channel's crystal in our DFT code (8 atoms): 8 s on 16 vCPUs (Intel Xeon).", "melt, quench and vibrations of the glass with PET-MAD, 6 runs (104 atoms): 2,527 to 2,628 s each on 4 vCPUs (AMD EPYC).", "r²SCAN relaxation of the glass in our DFT code, 6 runs (104 atoms): 164 to 568 s each on 16 vCPUs (AMD EPYC).", "levels of the glass in our DFT code, once with HSE06 and twice with dielectric-dependent PBE0, 6 runs (104 atoms): 197 to 679 s each on 16 vCPUs (AMD EPYC, Intel Xeon).", "melt and quench of the insulator on the channel with PET-MAD, 10 runs (273 atoms): 1,093 to 2,692 s each on 16 vCPUs (AMD EPYC).", "r²SCAN relaxation of the stack in our DFT code, 10 runs (369 atoms): 146 to 376 s each on 16 vCPUs (AMD EPYC, Intel Xeon)."]}